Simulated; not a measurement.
{"formula": "Ag7PS6", "space_group": "P2_13", "property": "point defect", "of": {"defect": "Tb on Ag's site", "site": ["Ag", "12b", 0.016, 0.3499, 0.3226]}, "method": {"name": "r²SCAN supercell at one k-point, searched from several starting structures in PBEsol, corrected for its size, and set against HSE06's band edges, with the 4f electrons of Tb held in the core, as many as Tb³⁺ has", "program": "VASP 6.6.1, with our DFT code for the band edges and the permittivity, and pydefect 0.10.1 for the correction", "known_error": "This sort of defect wasn't checked systematically, but donors' levels deeper than 0.1 eV were 0.4 eV from measured ones on average, and anion vacancies' 0.6 eV; any level at which the 4f shell of Tb gains or loses an electron is missing, and so is any charge that needs one; formation energies were 0.5 eV off for Schottky and Frenkel pairs, nearly all in halides, and a like calculation of neutral oxygen vacancies was 0.8 eV off."}, "notes": ["Charges from +2 to 0 were calculated, in a supercell of 56 atoms whose images lie 10.4 Å apart. There, at one mean-value k-point, away from Γ, VASP relaxed 15 defect structures with PBEsol, and then, with r²SCAN, the best at each charge that the defect held. A relaxation stops, often at its first step in the second functional, once it is predicted to gain under 4 meV more in the first or 8 meV in the second, and that gain is counted. One that runs out of steps may have up to 50 meV left. The size correction (after Kumagai and Oba) uses a static permittivity of 15.8. Of three sites it is on the one that is lowest at a charge of +2, by 0.07 and 0.08 eV in PBEsol. Its other charges were started only there, and on another site its levels may differ.", "Only the nearest neighbours are listed, so longer bonds may be left out.", "The remaining notes are on the crystal's structure and ground state.", "r²SCAN puts Cu's and Ag's filled d levels too high, so such a compound's gap is typically 0.6 to 1.1 eV too narrow, and can close."], "caution": "Some of these results are doubtful; see the notes after them.", "structure": {"cell": {"a": 10.433}, "sites": [["Ag", "4a", 0.0983, 0.0983, 0.0983], ["Ag", "12b", 0.016, 0.3499, 0.3226], ["Ag", "12b", 0.0265, 0.762, 0.7608], ["P", "4a", 0.4982, 0.4982, 0.4982], ["S", "4a", 0.2317, 0.2317, 0.2317], ["S", "4a", 0.6132, 0.6132, 0.6132], ["S", "4a", 0.9655, 0.9655, 0.9655], ["S", "12b", 0.1065, 0.6219, 0.1153]], "relaxed_in": "r²SCAN", "starting_structure": "a calculated one from the Materials Project"}, "values": {"stable_charges": null, "transition_levels": null, "formation_energy_with_fermi_level_at_valence_band_top_eV": null, "formation_energy_with_fermi_level_in_mid_gap_eV": null}, "ground_state": {"method": "r²SCAN", "program": "our DFT code", "energy_above_hull_meV_per_atom": 0, "magnetic_order": "none"}, "notes_on_the_results": {"notes": ["The band edges are HSE06's, by our DFT code, 2.0 eV apart. Aligned by the mean electrostatic potential, HSE06's valence-band top lies 0.50 eV below r²SCAN's, and its conduction-band bottom 0.15 eV above r²SCAN's, whose gap is 1.32 eV with the supercell's settings. Unless it is said below, a deep level stays put while those edges move, so its depth changes by that edge's shift.", "The defect's levels aren't settled, since at a charge of 0 the whole cell rearranged. Started from the same rearrangement, the perfect supercell gains nothing that matters in PBEsol, so the rearrangement is the defect's own, and reaches too far for this cell.", "The study goes on without counting those runs of the defect, so none of the numbers below is settled. As the Fermi level rises through the gap, the defect's charge goes from +2 to 0. (+2/0) isn't settled: at a charge of +1, the search for a trapped electron found only one that has at most a quarter of its orbital on any one atom, and whose depth this method can't give. Such a carrier can still be a small polaron that one atom shares with its neighbours. By r²SCAN or r²SCAN+rVV10, with the self-interaction taken out, most that we examined had over two thirds of their orbital on seven atoms. Whatever that state's energy, the charges +2 and 0 cross 1.47 eV above the valence-band top and 0.50 eV below the conduction-band bottom. The charge of 0 may not be stable at all, since the state at a charge of +1 may lie lower.", "At a charge of +2, it has 5 S at 2.61 to 3.07 Å, where Ag had 4 S at 2.53 to 2.78 Å and 3 Ag at 2.95 to 2.99 Å (of which 3 Ag are now 3.32 to 3.58 Å away). At a charge of 0, it has 5 S at 2.53 to 3.08 Å, where Ag had 4 S at 2.53 to 2.78 Å and 3 Ag at 2.95 to 2.99 Å (of which 3 Ag are now 3.33 to 3.59 Å away), and lies 0.3 Å off the site, and one S atom has moved 1.1 Å off its site.", "Formation energy, not settled: 1.17 eV with the Fermi level in mid-gap (−0.79 eV at the valence-band top and 2.15 eV at the conduction-band bottom), under the conditions of growth that favour the defect most, with chemical potentials, counted from the elements at 0 K, of −5.34 eV for Tb and 0.00 eV for Ag, in equilibrium with elemental Ag, solid Ag₃PS₄ from the Materials Project and solid TbAgS₂ (structure by analogy). Where the energy is below zero, the defect would form until it had moved the Fermi level.", "At a charge of 0 at least one starting structure didn't settle, or rearranged the whole cell, and is left out. The 4f electrons of Tb are held in the core, so any band edge, level or trapping that they would bring is left out. No run was made at a negative charge, since the search stops where PBEsol shows no level of the defect's own for more electrons, so such a state isn't ruled out.", "These further numbers aren't settled. Another state at a charge of 0 isn't counted, since the whole cell rearranged. A state at a charge of +1 isn't counted, since a carrier might trap itself more deeply. If they are counted, then by r²SCAN's own states, at +2, +1 and 0, (+2/0) lies 0.50 eV below the conduction-band bottom, and the metastable (+2/+1) lies 0.23 eV below the conduction-band bottom. At a charge of +1 the search for a trapped electron found one that is bound by 0.35 eV, but only 22% of it lies on its leading atom. The distortion that traps the electron costs 0.80 eV, so that its light would peak at 0.81 eV."]}, "run_times": {"this_property": ["Our DFT code, r²SCAN single point (56 atoms, 3×3×3 k-mesh): 22 s on 16 vCPUs (AMD EPYC).", "Our DFT code, HSE06 single point with band energies (56 atoms, 4 k-points, bands at 2 k-points): 5.5 min on 32 vCPUs (AMD EPYC).", "Our DFT code, r²SCAN single point with band energies (56 atoms, 3×3×3 k-mesh, bands at 4 k-points): 27 s on 16 vCPUs (AMD EPYC).", "Our DFT code, r²SCAN DFPT Γ-point phonons, permittivity and Born charges with their ground state (56 atoms, 3×3×3 k-mesh, further k-points of its own for the field's response): 13 min on 16 vCPUs (AMD EPYC).", "Our DFT code, r²SCAN DFPT Γ-point phonons with their ground state (56 atoms, 5×5×5 k-mesh): 32 min on 16 vCPUs (AMD EPYC).", "pydefect, finite-size charge corrections, 24 runs: 2 to 5 s each on 4 vCPUs, summing to 68 s.", "Its runs, timed or not, include those on the perfect crystal, and any on an element, but not those behind its hull of competing phases."]}}